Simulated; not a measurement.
{"formula": "SiC", "crystal": "3C-SiC", "space_group": "F-43m", "property": "how much a point defect lowers the lattice thermal conductivity", "of": {"defect": "Be on Si's site", "site": "4a (0, 0, 0)", "charge": -2, "unpaired_electrons": 0, "guest's_distance_from_that_site_in_r²SCAN_Å": 0.0, "masses_amu": {"Be": 9.0, "Si": 28.1}, "1e20_per_cm3_as_percent_of_the_atoms": 0.1}, "series": ["Defects on Si's site in 3C-SiC, at a charge of −2, as scatterers of heat", "Be on Si's site in 3C-SiC, at each charge, as a scatterer of heat", "Be on Si's site in different crystals, at a charge of −2, as a scatterer of heat"], "method": {"programs": "VASP 6.6.1 for the forces, phono3py 4.13 for three-phonon scattering and the Boltzmann equation, FourPhonon 1.3 for four-phonon scattering, and our own scripts for the sum over the three lowest branches, isotope scattering (by Tamura's formula), relaxations, force constants and T-matrix", "steps": ["The defect's spin and starting structure were taken from a separate search of ours in VASP, among several structures. By that search's energies in r²SCAN, set against HSE06's band edges, this is its stable charge for Fermi levels from 1.43 to 2.23 eV above the valence-band top, in a gap of 2.23 eV.", "It was relaxed in r²SCAN in supercells of 64 and 216 sites, and from r²SCAN's structure in HSE06 and in PBEsol in 64, each at that method's own lattice constants, in a uniform background charge. Since one k-point can distort a defect in the small supercell, r²SCAN relaxed it there with 4 symmetric ones, and the force that one alone then leaves was taken out of the other two methods' relaxations. Its distances and stretching constants are given for the large supercell in r²SCAN, and for the small one in the other two.", "In each of those, force constants were calculated for the guest and its first neighbours, and for any far-moved or spin-bearing atoms and their neighbours, by moves of ±0.02 Å, with symmetry used for equivalent atoms. In r²SCAN's small supercell that was done for the nearest 17 atoms, out to about the second neighbours, and every method takes the outer ones' part from there. HSE06 and PBEsol take the change from the small supercell to the large one from r²SCAN. Further out, to about 8 Å, the change in the force constants comes from the defect's strain and the pure crystal's third-order constants.", "Each phonon's rate of scattering is the T-matrix's, which holds to all orders for one defect in an endless crystal (after Mingo and others, 2010). It's averaged over the defect's orientations, multiplied by the concentration, and added to the phonon's other rates. A rate that is given for a frequency is a weighted mean over the phonons within about 12% of it, each scaled to it as the fourth power (or within about 20% and as the square, for the pure crystal's). So near a sharp resonance it can be far from the rate at that very frequency. Mass and bonds interfere, so their separate parts don't add up to the whole. A resonance here is a frequency at which one scattering channel's phase shift rises through an odd multiple of π/2, where that channel scatters as strongly as it can. It may be sharp or very broad, and is counted only if the shift goes on by at least 0.1π before it falls back. The shifts are found with the crystal's spectrum smoothed over about 0.2% of its highest frequency, so a resonance that needs a sharper feature of that spectrum, such as a flat band's edge, isn't counted. In 200 tests on coarser grids of frequencies and wavevectors, 96% gave the same result within 3%. In the others the lowest resonance moved by up to 60%, or was found on only one grid.", "The pure crystal was relaxed in each method, at 0 K and with no thermal expansion. HSE06's was relaxed in r²SCAN with the hybrid's change in the forces and stress added, as found in a supercell of 64 atoms.", "Its harmonic force constants come from moving each atom by ±0.02 Å, in r²SCAN in a supercell of 216 atoms. HSE06's and PBEsol's are those, plus the method's own difference from r²SCAN in 64 atoms. Each supercell has one k-point, away from Γ, and a cutoff of 420 eV. The dipoles' long-range part has VASP's Born charges in PBEsol, and the electronic permittivity in r²SCAN from our DFT code. It's multiplied by 1.02 in HSE06 and 0.92 in PBEsol, as fitted to their distant force constants.", "Its third- and fourth-order constants were fitted to the forces in small, randomly shaken supercells, in r²SCAN and in PBEsol. HSE06 has no fit of its own. It takes r²SCAN's, with the third order multiplied by 1.02, the ratio of the two methods' cubic forces in one shaken supercell.", "The conductivity is the lattice's alone, with three-phonon, four-phonon and natural isotope scattering, and is a mean over directions unless one is named. Relaxation times were summed over a mesh of 29,791 wavevectors, except in the three lowest branches, which our own script summed over 6,000 distinct ones that crowd towards Γ. There the three- and four-phonon rates are interpolated, with the three-phonon ones near Γ calculated on meshes two and four times as fine. For longer waves than were calculated, both are taken to fall as the square of the frequency. What the full solution of the Boltzmann equation adds to the relaxation times' result was taken from a mesh of 9,261 wavevectors, and the tunnelling between branches was added."], "known_error": "This method missed our pass mark against measurements at 300 K. For 11 impurities that give few free carriers, r²SCAN's added thermal resistivity is typically off by a factor of 1.6, either way, where the mark was 1.5. The worst three are off by 2.5 to 3, and the conductivity itself typically by 22%. Of 21 pairs of their samples that differ clearly, 15 are in the right order. A twelfth impurity gave no result. It's much worse for dopants that give free carriers. For five in Si, 3C-SiC and GaN, the measured added resistivity is typically four times r²SCAN's, and can be far more, probably because the carriers' own scattering is left out. So these values aren't those of a crystal with that many free carriers. The change in the force constants is cut off beyond the nearest atoms, in every method alike. Against r²SCAN's own forces for a frozen sound wave, on ten dopants, that put the bonds' part of the scattering off by about 10% in the middle of the acoustic band, and by a typical factor of 1.5 (2.7 at worst) at the lowest frequencies tested, either way. Against published calculations of 12 defects, r²SCAN's added resistivity is within 40% for nine. For three shallow dopants it's about two to four times smaller than theirs, which we haven't explained."}, "results": {"r²SCAN": {"mean_conductivity_at_300_K_without_free_carriers_W_per_m_K": {"pure": 477, "1e17 per cm³": 477, "1e18 per cm³": 475, "1e19 per cm³": 460, "1e20 per cm³": 368, "1e21 per cm³": 191}, "defects_per_cm3_that_lower_it_by": {"a tenth": 3.2e+19, "half": 5.3e+20}, "with_1e20_defects_per_cm3": {"fall_at_300_K_percent": 23, "added_thermal_resistivity_at_300_K_m_K_per_kW": 0.62, "conductivity_at_300_K_with_part_of_the_scattering_W_per_m_K": {"the change of mass alone": 392, "the change of the bonds alone": 322}, "other_conductivities_W_per_m_K": {"at 200 K": {"pure": 921, "with_defects": 639}, "at 400 K": {"pure": 317, "with_defects": 260}, "at 600 K": {"pure": 190, "with_defects": 166}, "with boundaries that limit free paths to 20 nm, at 300 K": {"pure": 37.9, "with_defects": 33.7}, "with boundaries that limit free paths to 100 nm, at 300 K": {"pure": 115, "with_defects": 90.5}, "with boundaries that limit free paths to 1000 nm, at 300 K": {"pure": 282, "with_defects": 205}}, "below_which_half_of_the_heat_is_carried_by_relaxation_times_at_300_K": {"frequency_THz": {"pure": 5.7}, "free_path_nm": {"pure": 470}}, "mean_scattering_rates_of_phonons_at_300_K_per_ns": {"2 THz": {"by_the_defects": 0.048, "by_their_mass_alone": 0.029, "by_their_bonds_alone": 0.024, "in_the_pure_crystal": 1.9}, "3 THz": {"by_the_defects": 0.23, "by_their_mass_alone": 0.15, "by_their_bonds_alone": 0.14, "in_the_pure_crystal": 9.2}, "4 THz": {"by_the_defects": 0.66, "by_their_mass_alone": 0.48, "by_their_bonds_alone": 0.56, "in_the_pure_crystal": 8.1}, "6 THz": {"by_the_defects": 3.3, "by_their_mass_alone": 2.5, "by_their_bonds_alone": 5.7, "in_the_pure_crystal": 25}, "8 THz": {"by_the_defects": 18, "by_their_mass_alone": 9.3, "by_their_bonds_alone": 63, "in_the_pure_crystal": 28}, "12 THz": {"by_the_defects": 83, "by_their_mass_alone": 67, "by_their_bonds_alone": 85, "in_the_pure_crystal": 100}}}, "lowest_resonance": "none up to 13 THz, below which over 90% of the pure crystal's heat is carried", "the_guest's_neighbours": [{"to": "4 C", "distance_Å": 1.9, "stretching_constant_eV_per_Å2": 2.4}], "Si's_neighbours_in_the_pure_crystal": [{"to": "4 C", "distance_Å": 1.89, "stretching_constant_eV_per_Å2": 10.0}], "principal_stiffnesses_against_moving_that_atom_alone_eV_per_Å2": {"Be": [10.3, 10.3, 10.3], "Si in the pure crystal": [26.3, 26.3, 26.3]}}, "HSE06": {"mean_conductivity_at_300_K_without_free_carriers_W_per_m_K": {"pure": 517, "1e17 per cm³": 517, "1e18 per cm³": 515, "1e19 per cm³": 496, "1e20 per cm³": 390, "1e21 per cm³": 198}, "defects_per_cm3_that_lower_it_by": {"a tenth": 2.8e+19, "half": 4.7e+20}, "with_1e20_defects_per_cm3": {"fall_at_300_K_percent": 25, "added_thermal_resistivity_at_300_K_m_K_per_kW": 0.63, "conductivity_at_300_K_with_part_of_the_scattering_W_per_m_K": {"the change of mass alone": 419, "the change of the bonds alone": 348}, "other_conductivities_W_per_m_K": {"at 200 K": {"pure": 986, "with_defects": 669}, "at 400 K": {"pure": 344, "with_defects": 276}, "at 600 K": {"pure": 207, "with_defects": 177}, "with boundaries that limit free paths to 20 nm, at 300 K": {"pure": 39.1, "with_defects": 34.6}, "with boundaries that limit free paths to 100 nm, at 300 K": {"pure": 121, "with_defects": 93.6}, "with boundaries that limit free paths to 1000 nm, at 300 K": {"pure": 305, "with_defects": 216}}, "below_which_half_of_the_heat_is_carried_by_relaxation_times_at_300_K": {"frequency_THz": {"pure": 5.8}, "free_path_nm": {"pure": 510}}, "mean_scattering_rates_of_phonons_at_300_K_per_ns": {"2 THz": {"by_the_defects": 0.048, "by_their_mass_alone": 0.029, "by_their_bonds_alone": 0.024, "in_the_pure_crystal": 1.9}, "3 THz": {"by_the_defects": 0.22, "by_their_mass_alone": 0.15, "by_their_bonds_alone": 0.14, "in_the_pure_crystal": 8.5}, "4 THz": {"by_the_defects": 0.66, "by_their_mass_alone": 0.48, "by_their_bonds_alone": 0.53, "in_the_pure_crystal": 7.4}, "6 THz": {"by_the_defects": 3.3, "by_their_mass_alone": 2.5, "by_their_bonds_alone": 5.1, "in_the_pure_crystal": 22}, "8 THz": {"by_the_defects": 19, "by_their_mass_alone": 9.5, "by_their_bonds_alone": 50, "in_the_pure_crystal": 28}, "12 THz": {"by_the_defects": 83, "by_their_mass_alone": 67, "by_their_bonds_alone": 84, "in_the_pure_crystal": 91}}}, "lowest_resonance": "none up to 13 THz, below which over 90% of the pure crystal's heat is carried", "the_guest's_neighbours": [{"to": "4 C", "distance_Å": 1.89, "stretching_constant_eV_per_Å2": 2.8}], "Si's_neighbours_in_the_pure_crystal": [{"to": "4 C", "distance_Å": 1.88, "stretching_constant_eV_per_Å2": 10.5}], "principal_stiffnesses_against_moving_that_atom_alone_eV_per_Å2": {"Be": [10.9, 10.9, 10.9], "Si in the pure crystal": [27.0, 27.0, 27.0]}}, "PBEsol": {"mean_conductivity_at_300_K_without_free_carriers_W_per_m_K": {"pure": 463, "1e17 per cm³": 463, "1e18 per cm³": 461, "1e19 per cm³": 445, "1e20 per cm³": 352, "1e21 per cm³": 179}, "defects_per_cm3_that_lower_it_by": {"a tenth": 3e+19, "half": 4.9e+20}, "with_1e20_defects_per_cm3": {"fall_at_300_K_percent": 24, "added_thermal_resistivity_at_300_K_m_K_per_kW": 0.68, "conductivity_at_300_K_with_part_of_the_scattering_W_per_m_K": {"the change of mass alone": 377, "the change of the bonds alone": 320}, "other_conductivities_W_per_m_K": {"at 200 K": {"pure": 892, "with_defects": 610}, "at 400 K": {"pure": 306, "with_defects": 248}, "at 600 K": {"pure": 182, "with_defects": 158}, "with boundaries that limit free paths to 20 nm, at 300 K": {"pure": 37.5, "with_defects": 33.1}, "with boundaries that limit free paths to 100 nm, at 300 K": {"pure": 113, "with_defects": 88.2}, "with boundaries that limit free paths to 1000 nm, at 300 K": {"pure": 279, "with_defects": 200}}, "below_which_half_of_the_heat_is_carried_by_relaxation_times_at_300_K": {"frequency_THz": {"pure": 5.5}, "free_path_nm": {"pure": 510}}, "mean_scattering_rates_of_phonons_at_300_K_per_ns": {"2 THz": {"by_the_defects": 0.055, "by_their_mass_alone": 0.034, "by_their_bonds_alone": 0.028, "in_the_pure_crystal": 2.6}, "3 THz": {"by_the_defects": 0.26, "by_their_mass_alone": 0.17, "by_their_bonds_alone": 0.16, "in_the_pure_crystal": 8.7}, "4 THz": {"by_the_defects": 0.74, "by_their_mass_alone": 0.56, "by_their_bonds_alone": 0.64, "in_the_pure_crystal": 7.2}, "6 THz": {"by_the_defects": 4.0, "by_their_mass_alone": 3.0, "by_their_bonds_alone": 6.4, "in_the_pure_crystal": 25}, "8 THz": {"by_the_defects": 25, "by_their_mass_alone": 12, "by_their_bonds_alone": 54, "in_the_pure_crystal": 32}, "12 THz": {"by_the_defects": 85, "by_their_mass_alone": 78, "by_their_bonds_alone": 88, "in_the_pure_crystal": 100}}}, "lowest_resonance": "none up to 13 THz, below which over 90% of the pure crystal's heat is carried", "the_guest's_neighbours": [{"to": "4 C", "distance_Å": 1.89, "stretching_constant_eV_per_Å2": 3.0}], "Si's_neighbours_in_the_pure_crystal": [{"to": "4 C", "distance_Å": 1.89, "stretching_constant_eV_per_Å2": 10.1}], "principal_stiffnesses_against_moving_that_atom_alone_eV_per_Å2": {"Be": [10.4, 10.4, 10.4], "Si in the pure crystal": [25.2, 25.2, 25.2]}}}, "agreement": "At 300 K, 1e20 of these defects per cm³ lower the mean conductivity by 23% in r²SCAN, 25% in HSE06 and 24% in PBEsol. So the methods agree closely on the added resistivity, whose largest value is 1.09 times the smallest. Beside that of the Si that it replaces, the guest's mean stiffness is 61% lower in r²SCAN, 60% lower in HSE06 and 59% lower in PBEsol. In every method the change of the bonds alone scatters more than that of mass. None of them has a resonance in the range that was searched.", "structure": {"host": {"cell_in_Å": {"r²SCAN": {"a": 4.354}, "HSE06": {"a": 4.344}, "PBEsol": {"a": 4.358}}, "sites_in_r²SCAN": [["Si", "4a", 0.0, 0.0, 0.0], ["C", "4c", 0.25, 0.25, 0.25]], "starting_structure": "a measured one from the Crystallography Open Database"}, "the_guest's_place_in_r²SCAN_as_fractions_of_the_cell": [0.0, 0.0, 0.0], "nearby_atoms_in_r²SCAN_in_Å_from_the_guest_with_x_along_a_and_y_in_the_plane_of_a_and_b": [["Be", 0.0, 0.0, 0.0], ["C", 1.1, 1.1, 1.1], ["C", -1.1, -1.1, 1.1], ["C", -1.1, 1.1, -1.1], ["C", 1.1, -1.1, -1.1], ["Si", 2.15, 2.15, 0.02], ["Si", -0.02, 2.15, -2.15], ["Si", 2.15, -0.02, -2.15], ["Si", -2.15, -2.15, 0.02], ["Si", -2.15, 0.02, -2.15], ["Si", 2.15, 0.02, 2.15], ["Si", -0.02, -2.15, 2.15], ["Si", 2.15, -2.15, -0.02], ["Si", 0.02, -2.15, -2.15], ["Si", -2.15, 2.15, -0.02], ["Si", -2.15, -0.02, 2.15], ["Si", 0.02, 2.15, 2.15]]}, "notes": {"on all the methods": ["These values are for this defect alone, spread at random, with no clusters or precipitates. The higher concentrations may be far more than the crystal can dissolve.", "A charged defect comes with free carriers or with other defects that balance its charge, and their own scattering is left out, as is any heat that carriers conduct. For a shallow dopant, the free carriers can scatter more than the dopant does.", "The charge's pull on the ions is included only within the supercell. In 16 tests in r²SCAN, carrying it on to 11 Å by Coulomb's law typically raised the added resistivity by about 10% (from −4 to +21%), so it's probably a little low here, unless other charges screen that pull. The rates at the lowest frequencies typically rose by half, and at most nearly threefold, while some others fell. In 56 more tests it moved the lowest resonance by over 10% in about a tenth, and at most by a factor of two.", "Spin–orbit coupling is left out.", "In r²SCAN, the added resistivity at 1e20 per cm³ changes by 3.4% without the finest mesh of wavevectors, by relaxation times, and by 26% if the second neighbours' own force constants come from the strain alone. So the change in the bonds reaches far, and some of it probably lies beyond the atoms that were moved.", "The pure crystal's own force constants and scattering rates were calculated once beforehand, in 93 core-hours, which the runs below leave out.", "VASP prints its BRMIX warning once in a charged cell's first, rough run, since that starts from neutral atoms' density. That one is harmless."]}, "run_times": ["r²SCAN relaxation in VASP, 2 runs (64 to 216 atoms): 182 to 438 s each on 32 vCPUs (AMD EPYC, Intel Xeon).", "r²SCAN relaxation in VASP (64 atoms): 44 s on 16 vCPUs (AMD EPYC).", "r²SCAN force constants in VASP (64 atoms): 330 s on 16 vCPUs (AMD EPYC).", "the change in the force constants, and the supercell's stability, 4 runs: 1 to 2 s each on 4 vCPUs (AMD EPYC).", "r²SCAN force constants in VASP, 2 runs (216 atoms): 814 to 854 s each on 32 vCPUs (AMD EPYC, Intel Xeon).", "the T-matrix, and the Boltzmann equation in phono3py, 3 runs: 318 to 414 s each on 16 vCPUs (AMD EPYC, Intel Xeon).", "the scattering's phase shifts, for any resonances, 3 runs: 62 to 81 s each on 16 vCPUs (AMD EPYC).", "HSE06 relaxation in VASP (64 atoms): 218 s on 16 vCPUs (AMD EPYC).", "HSE06 force constants in VASP (64 atoms): 314 s on 16 vCPUs (AMD EPYC).", "PBEsol relaxation in VASP (64 atoms): 42 s on 16 vCPUs (AMD EPYC).", "PBEsol force constants in VASP (64 atoms): 167 s on 16 vCPUs (AMD EPYC)."]}